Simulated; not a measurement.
{"formula": "KCaAlF6", "space_group": "Imma", "property": "effective masses", "method": {"name": "r²SCAN without spin–orbit coupling or phonons, as the bare bands' conductivity masses, averaged over each edge's carriers at 300 K", "program": "The DFT code and BoltzTraP2 26.3.1", "known_error": "We have no test on bands as narrow as its holes', whose masses depend strongly on the functional, and whose real carriers often hop as small polarons, while in our tests the electrons' masses of 12 semiconductors were 8% off HSE06's."}, "notes": ["A carrier's mass is the harmonic mean over directions.", "The distance to the next band is the least at one k-point, among the states within 0.1 eV of the edge.", "Coordinates of k are in the reciprocal axes of the conventional cell.", "The remaining notes are on the crystal's structure and ground state.", "The gap of a halide in r²SCAN is typically 25 to 35% too narrow, by our tests."], "values": {"electron_mass_mₑ": 0.59, "electron_masses_by_direction_mₑ": {"along a": 0.57, "along c": 0.59, "along b": 0.59}, "electron_density_of_states_mass_mₑ": 0.58, "effective_density_of_conduction_states_at_300_K_per_cm3": 1.1e+19, "conduction_bottom_at": "Γ", "distance_to_the_next_conduction_band_eV": 1.53, "hole_mass_mₑ": 16, "hole_masses_by_direction_mₑ": {"along b": 9.8, "along a": 20, "along c": 24}, "hole_density_of_states_mass_mₑ": 15, "effective_density_of_valence_states_at_300_K_per_cm3": 1.4e+21, "valence_top_at": "near k = (0, 0.61, 0)", "distance_to_the_next_valence_band_eV": 0.0}, "structure": {"cell": {"a": 7.075, "b": 7.458, "c": 9.646}, "sites": [["K", "4e", 0, 0.25, 0.5945], ["Ca", "4a", 0, 0, 0], ["Al", "4c", 0.25, 0.25, 0.25], ["F", "4e", 0, 0.25, 0.2013], ["F", "4e", 0, 0.25, 0.8798], ["F", "16j", 0.2202, 0.0813, 0.3791]], "relaxed_in": "r²SCAN", "starting_structure": "a calculated one from the Alexandria database"}, "ground_state": {"method": "r²SCAN", "program": "dft", "energy_above_hull_meV_per_atom": 27, "magnetic_order": "none"}, "run_times": {"this_property": ["r²SCAN single point with band energies, 2 runs (18 atoms, 45 k-points): 12 s (bands at 1 k-point) and 14 s (bands at 38 k-points) on 4 vCPUs (Intel Xeon).", "r²SCAN single point with band energies, 4 runs (18 atoms, 45 k-points): from 10 s (bands at 151 k-points) to 17 s (bands at 320 k-points) on 16 vCPUs, summing to 50 s.", "BoltzTraP2, band interpolation and Boltzmann transport (18 atoms, 7 bands, 233 irreducible k-points): 11 s on 4 vCPUs (Intel Xeon).", "Together these used 16 vCPU-minutes."]}}